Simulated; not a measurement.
{"formula": "La3SbO3", "space_group": "C2/m", "property": "Raman spectrum", "method": {"name": "harmonic modes at Γ, from force constants, Born charges and Raman tensors by perturbation theory in r²SCAN, with Placzek's formula for a powder's areas at 532 nm and 300 K, off resonance", "program": "The DFT code, with our own scripts for the modes, their symmetries and their areas", "known_error": "In our tests on 40 insulators, half of 110 measured Raman lines were met within 1.4%, and nine in ten within 7%; the line of largest area was the one that is measured strongest in 8 of 10 crystals (whose spectra we took from memory), and no efficiency was set against a measured one."}, "notes": ["Strongest means of largest area. Widths aren't calculated, and a narrow line may stand taller.", "Only a few kinds of bond are examined in naming a mode's motion, so it may also stretch others.", "The values leave out spin–orbit coupling."], "caution": "Some of these results are doubtful; see the notes after them.", "values": {"lines_allowed_by_symmetry": 21, "strongest_line_cm-1": 265, "strongest_line_percent_of_area": 23, "strongest_line_efficiency_1e-9_per_cm_per_sr": 3400, "total_efficiency_1e-9_per_cm_per_sr": 15000, "lines": [{"frequency_cm-1": 47, "symmetry": "Ag", "area_percent_of_strongest": null, "kinetic_energy_and_motion": "La 75%, Sb 22%"}, {"frequency_cm-1": 67, "symmetry": "Bg", "area_percent_of_strongest": 3, "kinetic_energy_and_motion": "La 55%, Sb 41%"}, {"frequency_cm-1": 84, "symmetry": "Ag", "area_percent_of_strongest": 3, "kinetic_energy_and_motion": "La 60%, Sb 37%"}, {"frequency_cm-1": 86, "symmetry": "Bg", "area_percent_of_strongest": 19, "kinetic_energy_and_motion": "Sb 50%, La 48%"}, {"frequency_cm-1": 97, "symmetry": "Ag", "area_percent_of_strongest": 20, "kinetic_energy_and_motion": "La 49%, Sb 49%"}, {"frequency_cm-1": 105, "symmetry": "Ag", "area_percent_of_strongest": 6, "kinetic_energy_and_motion": "La 73%, Sb 19%"}, {"frequency_cm-1": 107, "symmetry": "Bg", "area_percent_of_strongest": 19, "kinetic_energy_and_motion": "La 90%"}, {"frequency_cm-1": 111, "symmetry": "Bg", "area_percent_of_strongest": 1, "kinetic_energy_and_motion": "La 100%"}, {"frequency_cm-1": 114, "symmetry": "Ag", "area_percent_of_strongest": 14, "kinetic_energy_and_motion": "La 59%, Sb 39%"}, {"frequency_cm-1": 136, "symmetry": "Ag", "area_percent_of_strongest": 68, "kinetic_energy_and_motion": "La 61%, Sb 24%"}, {"frequency_cm-1": 152, "symmetry": "Ag", "area_percent_of_strongest": 46, "kinetic_energy_and_motion": "La 63%, O 29%"}, {"frequency_cm-1": 176, "symmetry": "Ag", "area_percent_of_strongest": 39, "kinetic_energy_and_motion": "La 94%"}, {"frequency_cm-1": 238, "symmetry": "Ag", "area_percent_of_strongest": 32, "kinetic_energy_and_motion": "O 57%, La 42%"}, {"frequency_cm-1": 265, "symmetry": "Ag", "area_percent_of_strongest": 100, "kinetic_energy_and_motion": "O 88%; stretches La–O"}, {"frequency_cm-1": 295, "symmetry": "Bg", "area_percent_of_strongest": 1, "kinetic_energy_and_motion": "O 97%; stretches La–O"}, {"frequency_cm-1": 307, "symmetry": "Ag", "area_percent_of_strongest": 16, "kinetic_energy_and_motion": "O 97%; stretches La–O"}, {"frequency_cm-1": 314, "symmetry": "Bg", "area_percent_of_strongest": "<1", "kinetic_energy_and_motion": "O 95%; stretches La–O"}, {"frequency_cm-1": 327, "symmetry": "Ag", "area_percent_of_strongest": 9, "kinetic_energy_and_motion": "O 97%; stretches La–O"}, {"frequency_cm-1": 370, "symmetry": "Bg", "area_percent_of_strongest": 4, "kinetic_energy_and_motion": "O 100%; stretches La–O"}, {"frequency_cm-1": 409, "symmetry": "Ag", "area_percent_of_strongest": 22, "kinetic_energy_and_motion": "O 95%; stretches La–O"}, {"frequency_cm-1": 467, "symmetry": "Ag", "area_percent_of_strongest": 12, "kinetic_energy_and_motion": "O 98%; stretches La–O"}], "optical_modes_by_where_symmetry_allows_them": {"Raman": "14Ag + 7Bg", "infrared": "6Au + 12Bu"}, "mean_electronic_permittivity": 8.02}, "structure": {"cell": {"a": 13.893, "b": 4.123, "c": 12.379, "beta": 118.66}, "sites": [["La", "4i", 0.1192, 0, 0.4442], ["La", "4i", 0.1279, 0, 0.8989], ["La", "4i", 0.3462, 0, 0.7933], ["Sb", "4i", 0.377, 0, 0.317], ["O", "4i", 0.064, 0, 0.2024], ["O", "4i", 0.3104, 0, 0.589], ["O", "4i", 0.3392, 0, 0.9883]], "relaxed_in": "r²SCAN", "starting_structure": "a measured one from the Crystallography Open Database"}, "ground_state": {"method": "r²SCAN", "program": "dft", "energy_above_hull_meV_per_atom": 0, "magnetic_order": "none"}, "notes_on_the_results": {"notes": ["Its lines under 50 cm⁻¹ aren't counted among the strongest, in the shares or in the efficiencies. They lie close to the laser's own line, and their areas go nearly as the inverse square of an unsure frequency. As calculated, and in percent of the strongest line above 50 cm⁻¹, the area is 5 at 47 cm⁻¹.", "The line at 136 cm⁻¹ is 68% as strong as the strongest, so the calculation's error could make them change places.", "In the vibration at 265 cm⁻¹, with the largest move of an atom taken as 0.1 Å, the first-order changes of length include −0.02 to +0.09 Å for La–O (2.33 to 2.71 Å long, and changing most at 2.59).", "For the three strongest lines above 50 cm⁻¹, the sites with at least 15% of the kinetic energy are: O3 (44%) and O1 (37%) in the Ag line at 265 cm⁻¹; La2 (46%) and Sb (24%) in the Ag line at 136 cm⁻¹; La2 (43%), O3 (21%) and La3 (16%) in the Ag line at 152 cm⁻¹. An element's sites are numbered in the structure's order.", "With a least direct gap of only 1.11 eV in r²SCAN, the Raman strengths are rough, and in our test a gap of 1.2 eV gave ZnO the wrong strongest line. They grow fast as a gap narrows, so any error in the gap shows in them, and a laser of 2.33 eV that is near the real gap, or above it, gives other strengths, by resonance.", "A separate calculation of its harmonic spectrum, by frozen waves, found no imaginary mode at its own wavevectors.", "The remaining notes are on the crystal's structure and ground state.", "At its size, the gap in r²SCAN is typically 20 to 40% too narrow, by our tests, and can be under half the real one."]}, "run_times": {"this_property": ["r²SCAN DFPT Γ-point phonons, permittivity and Born charges with their ground state (14 atoms, 80 k-points, 405-point k-mesh for the density and further k-points of its own for the field's response): 3.0 min on 16 vCPUs (AMD EPYC).", "r²SCAN DFPT Raman tensors and χ⁽²⁾ with their ground state (14 atoms, 72 k-points, 576-point k-mesh for the density and further k-points of its own for the field's response): 34 min on 16 vCPUs (Intel Xeon).", "Together these used 9.8 vCPU-hours."]}}